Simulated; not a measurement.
{"material": "Mg₂Y on Ge(110)", "family": "metallic compounds on silicon and germanium", "design": {"semiconductor": "Ge", "face": "(110)", "contact": "Mg2Y"}, "name": "Mg₂Y on Ge(110)", "semiconductor": "Ge", "semiconductor_face": "(110)", "contact": "Mg2Y", "contact_structure": "relaxed from COD 1538856", "contact_space_group": "P6_3/mmc", "spin": "none, so any magnetic order is left out", "terminating_element": null, "segregated_element": null, "method": "Periodic cells of alternating semiconductor and contact, each with two interfaces and its own orientation of the contact, which takes the strain. The learned potential PET-MAD chose each cell's endings and arrangement. Our DFT code then relaxed all but the semiconductor's middle in r²SCAN (PAW, 480 eV). A barrier joins r²SCAN's Fermi level to the bulk's HSE06 band edges through the electrostatic potential in that middle, with spin–orbit coupling in the valence edge. It and the interface energy are means of the cell's two interfaces. The interface energy is against the bulk semiconductor and the strained contact, whose strain energy is the learned potential's, at the chemical potentials given, which are in the middle of any range that is left free, and against the pure element for any added atoms. That with no reservoir has each cell at the potentials that favour it least, of those that the two crystals allow. A relaxation has settled once its forces are under 0.12 eV/Å and the next step promises under 0.03 eV, or once they are under 0.35 eV/Å and two steps have gained under 0.03 eV.", "check_against_measurements": {"summary": "This method failed its comparison with measurements on such contacts. Against published barriers of 12 compound contacts on Si and Ge, half of them sputtered nitrides and most with one reading, it was 0.30 eV off (root mean square). The difference between two contacts was 0.36 eV off, which is worse than the 0.26 eV of predicting none, and had the right sign in only 7 of 18 pairs that differ by 0.2 eV or more. Three of the nitrides, including the worst miss, had an amorphous layer at the interface, which the calculation lacks, but it fails without them too. SiGe and interface energies are unchecked. So these values are this method's, and aren't known to be a real contact's.", "properties": {}}, "known_limit": "In the comparison with measurements, six of the seven contacts on Ge whose electron barriers were calculated under 0.35 eV measure 0.49 to 0.60 eV. So a low calculated electron barrier on Ge, or a high one for holes, is probably not a real contact's.", "notes": ["every interface is clean and at 0 K; the search lets the outer 3 to 4 Å of each crystal mix, which for a reactive metal can take up most or all of the contact, as that may be only 11 Å thick", "the search is short and can miss the lowest arrangement, and the barriers have no image lowering or band bending", "the k-mesh is shifted to leave out the zone's centre, so states at a band's very edge aren't sampled; a negative barrier means that the Fermi level lies in the band, and its size is rough", "VASP supplied the band edges' small steps from the k-mesh to the true extrema, and the spin–orbit shift"], "caution": "Some of these results are doubtful; see the notes after them.", "electron_barrier_eV": 0.5, "hole_barrier_eV": 0.15, "hse06_band_gap_eV": 0.65, "interface_energy_J_per_m2": -1.17, "interface_energy_with_no_reservoir_J_per_m2": -1.07, "values_are": "means over the cells", "cells_without_a_result": 0, "barrier_standard_error_eV": 0.1, "barrier_standard_error_is": "from the 0.14 eV by which such a contact's cells usually scatter", "chemical_potentials_against_the_elements_eV": {"Ge": 0.0, "Mg": -0.09, "Y": -0.18}, "cells": [{"contact_face": "(10-10)", "contact_strains_percent": [1.8, -6.2], "area_angstrom2": 113.9, "formula": "Ge140Mg36Y27", "electron_barrier_eV": 0.57, "hole_barrier_eV": 0.09, "interface_energy_J_per_m2": -1.3, "k_mesh": [6, 2, 1], "largest_force_eV_per_angstrom": 0.09, "relaxation_settled": true, "thickest_mixed_layer_angstrom": 3.7, "contact_atoms": 63, "contact_atoms_over_3.6_angstrom_from_the_semiconductors": 22, "structure_from_the_learned_potential": {"lattice_angstrom": [[0.0, 5.676, 0.0], [-20.067, 0.0, 0.0], [-0.713, 0.463, 41.7]], "species": ["Mg", "Mg", "Mg", "Mg", "Y", "Mg", "Y", "Mg", "Ge", "Y", "Ge", "Y", "Ge", "Ge", "Ge", "Ge", "Y", "Ge", "Y", "Ge", "Y", "Y", "Y", "Ge", "Mg", "Ge", "Mg", "Y", "Ge", "Ge", "Ge", "Ge", "Ge", "Ge", "Ge", "Ge", "Ge", "Ge", "Ge", "Ge", "Ge", "Ge", "Ge", "Ge", "Ge", "Ge", "Ge", "Ge", "Ge", "Ge", "Ge", "Ge", "Ge", "Ge", "Ge", "Ge", "Ge", "Ge", "Ge", "Ge", "Ge", "Ge", "Ge", "Ge", "Ge", "Ge", "Ge", "Ge", "Ge", "Ge", "Ge", "Ge", "Ge", "Ge", "Ge", "Ge", "Ge", "Ge", "Ge", "Ge", "Ge", "Ge", "Ge", "Ge", "Ge", "Ge", "Ge", "Ge", "Ge", "Ge", "Ge", "Ge", "Ge", "Ge", "Ge", "Ge", "Ge", "Ge", "Ge", "Ge", "Ge", "Ge", "Ge", "Ge", "Ge", "Ge", "Ge", "Ge", "Ge", "Ge", "Ge", "Ge", "Ge", "Ge", "Ge", "Ge", "Ge", "Ge", "Ge", "Ge", "Ge", "Ge", "Ge", "Ge", "Ge", "Ge", "Ge", "Ge", "Ge", "Ge", "Ge", "Ge", "Ge", "Ge", "Ge", "Ge", "Ge", "Ge", "Ge", "Ge", "Ge", "Ge", "Ge", "Ge", "Ge", "Ge", "Ge", "Ge", "Y", "Mg", "Ge", "Ge", "Y", "Y", "Y", "Mg", "Y", "Ge", "Ge", "Ge", "Ge", "Ge", "Ge", "Ge", "Ge", "Y", "Y", "Y", "Mg", "Y", "Mg", "Mg", "Mg", "Mg", "Mg", "Mg", "Mg", "Mg", "Mg", "Mg", "Mg", "Mg", "Mg", "Y", "Y", "Y", "Y", "Mg", "Mg", "Mg", "Mg", "Y", "Y", "Y", "Y", "Mg", "Mg", "Mg", "Mg", "Mg", "Mg", "Mg", "Mg"], "cartesian_positions_angstrom": [[-3.46, 2.496, -18.44], [-13.437, 5.739, -18.358], [-3.462, 5.411, -18.434], [-13.396, 2.832, -18.341], [-0.484, 1.002, -17.655], [-18.115, 4.274, -17.687], [-10.46, 1.321, -17.29], [-8.209, 3.92, -17.274], [-5.398, 3.983, -16.881], [-15.921, 1.598, -16.78], [-15.41, 4.436, -16.733], [-5.964, 1.151, -16.659], [-18.639, 2.155, -16.034], [-0.14, 4.156, -16.005], [-2.872, 1.086, -16.016], [-12.972, 1.498, -15.823], [-12.622, 4.342, -15.44], [-9.51, 5.238, -15.283], [-2.929, 3.918, -15.322], [-8.827, 2.135, -14.955], [-17.451, 4.402, -14.509], [-6.613, 4.02, -14.329], [-0.414, 1.07, -14.096], [-17.411, 1.492, -13.978], [-14.705, 0.719, -13.731], [-6.807, 1.13, -13.677], [-4.041, 1.071, -13.636], [-11.346, 1.461, -13.248], [-9.887, 3.972, -13.18], [-12.381, 4.528, -12.342], [-20.058, 4.335, -12.354], [-4.038, 4.24, -12.323], [-2.02, 2.732, -12.264], [-13.998, 2.646, -12.019], [-15.811, 4.344, -12.068], [-17.956, 2.919, -11.975], [-7.875, 4.795, -11.962], [-6.114, 2.8, -11.808], [-10.097, 1.607, -10.335], [-20.059, 5.612, -10.168], [-3.999, 5.632, -10.16], [-1.99, 1.43, -10.14], [-11.992, 5.661, -10.076], [-18.029, 1.381, -10.041], [-15.966, 0.013, -10.012], [-13.965, 1.433, -9.909], [-6.012, 1.388, -9.849], [-8.152, 0.168, -9.84], [-10.079, 2.769, -8.113], [-0.002, 4.276, -8.072], [-1.988, 2.809, -8.066], [-3.962, 4.282, -8.064], [-12.013, 4.261, -8.04], [-18.069, 2.833, -8.039], [-16.06, 4.256, -8.019], [-8.083, 4.223, -8.002], [-14.03, 2.879, -7.969], [-5.99, 2.908, -7.96], [-14.047, 1.419, -6.02], [-10.033, 1.419, -6.02], [-6.02, 1.419, -6.02], [-2.007, 1.419, -6.02], [-18.06, 1.419, -6.02], [-12.04, 0.0, -6.02], [-8.027, 0.0, -6.02], [-4.013, 0.0, -6.02], [0.0, 0.0, -6.02], [-16.053, 0.0, -6.02], [-12.04, 4.257, -4.013], [-8.027, 4.257, -4.013], [-4.013, 4.257, -4.013], [0.0, 4.257, -4.013], [-16.053, 4.257, -4.013], [-10.033, 2.838, -4.013], [-6.02, 2.838, -4.013], [-2.007, 2.838, -4.013], [-18.06, 2.838, -4.013], [-14.047, 2.838, -4.013], [-10.033, 1.419, -2.007], [-6.02, 1.419, -2.007], [-2.007, 1.419, -2.007], [-18.06, 1.419, -2.007], [-14.047, 1.419, -2.007], [-8.027, 0.0, -2.007], [-4.013, 0.0, -2.007], [0.0, 0.0, -2.007], [-16.053, 0.0, -2.007], [-12.04, 0.0, -2.007], [-8.027, 4.257, 0.0], [-4.013, 4.257, 0.0], [0.0, 4.257, 0.0], [-16.053, 4.257, 0.0], [-12.04, 4.257, 0.0], [-6.02, 2.838, 0.0], [-2.007, 2.838, 0.0], [-18.06, 2.838, 0.0], [-14.047, 2.838, 0.0], [-10.033, 2.838, 0.0], [-6.02, 1.419, 2.007], [-2.007, 1.419, 2.007], [-18.06, 1.419, 2.007], [-14.047, 1.419, 2.007], [-10.033, 1.419, 2.007], [-4.013, 0.0, 2.007], [0.0, 0.0, 2.007], [-16.053, 0.0, 2.007], [-12.04, 0.0, 2.007], [-8.027, 0.0, 2.007], [-4.013, 4.257, 4.013], [0.0, 4.257, 4.013], [-16.053, 4.257, 4.013], [-12.04, 4.257, 4.013], [-8.027, 4.257, 4.013], [-2.007, 2.838, 4.013], [-18.06, 2.838, 4.013], [-14.047, 2.838, 4.013], [-10.033, 2.838, 4.013], [-6.02, 2.838, 4.013], [-2.007, 1.419, 6.02], [-18.06, 1.419, 6.02], [-14.047, 1.419, 6.02], [-10.033, 1.419, 6.02], [-6.02, 1.419, 6.02], [0.0, 0.0, 6.02], [-16.053, 0.0, 6.02], [-12.04, 0.0, 6.02], [-8.027, 0.0, 6.02], [-4.013, 0.0, 6.02], [-16.014, 4.149, 7.96], [-11.942, 4.258, 8.0], [-13.928, 2.822, 7.995], [-9.973, 2.805, 8.054], [-0.084, 4.27, 8.062], [-2.115, 2.846, 8.049], [-6.06, 2.81, 8.074], [-8.018, 4.318, 8.08], [-4.093, 4.333, 8.121], [-18.113, 2.782, 8.117], [-15.809, 5.691, 9.828], [-13.801, 1.449, 9.997], [-0.292, 0.05, 10.092], [-11.967, 5.461, 10.132], [-10.035, 1.5, 10.18], [-2.136, 1.638, 10.201], [-6.146, 1.534, 10.206], [-18.06, 1.415, 10.25], [-8.052, 5.547, 10.27], [-4.138, 0.007, 10.356], [-18.094, 4.218, 11.09], [-8.081, 3.084, 11.695], [-1.011, 3.972, 11.886], [-15.277, 4.351, 12.016], [-12.476, 3.118, 12.104], [-4.093, 2.953, 12.011], [-15.814, 1.585, 12.231], [-10.618, 0.265, 12.522], [-19.633, 1.476, 12.947], [-13.551, 5.748, 13.216], [-4.361, 0.059, 13.123], [-19.325, 4.38, 13.734], [-6.519, 1.513, 13.763], [-9.434, 3.93, 13.908], [-2.263, 1.525, 13.955], [-11.214, 2.098, 14.585], [-17.163, 1.658, 14.746], [-16.325, 4.523, 14.768], [-2.07, 4.415, 14.776], [-6.401, 4.36, 14.855], [-14.18, 1.869, 15.173], [-12.031, 4.791, 15.429], [-4.392, 1.723, 15.378], [-8.945, 0.754, 15.247], [-19.17, 3.06, 16.11], [-19.127, 0.158, 16.145], [-9.178, 3.634, 16.571], [-6.76, 1.67, 17.115], [-16.595, 1.714, 17.286], [-11.575, 1.881, 17.304], [-1.682, 1.59, 16.848], [-14.04, 0.429, 18.034], [-4.185, 0.18, 17.936], [-14.154, 3.316, 17.939], [-4.149, 3.055, 17.975], [-11.07, 4.661, 19.081], [-1.021, 4.454, 18.662], [-7.239, 4.534, 18.946], [-17.318, 4.557, 18.877], [-9.12, 1.722, 18.972], [-19.229, 1.676, 18.818], [-14.113, 4.657, 20.603], [-4.131, 4.456, 20.551], [-12.267, 1.817, 20.755], [-2.284, 1.592, 20.568], [-15.973, 1.805, 20.609], [-6.029, 1.643, 20.612], [-9.154, 0.37, 21.689], [-19.304, 0.171, 21.293], [-9.239, 3.157, 21.604], [-19.145, 2.987, 21.475], [-6.673, 4.476, 22.248], [-16.602, 4.646, 22.223], [-11.642, 4.66, 22.582], [-1.625, 4.355, 22.381]]}, "structure_relaxed_in_r2scan": {"lattice_angstrom": [[0.0, 5.676, 0.0], [-20.067, 0.0, 0.0], [-0.674, 0.482, 41.763]], "species": ["Mg", "Mg", "Mg", "Mg", "Y", "Mg", "Y", "Mg", "Ge", "Y", "Ge", "Y", "Ge", "Ge", "Ge", "Ge", "Y", "Ge", "Y", "Ge", "Y", "Y", "Y", "Ge", "Mg", "Ge", "Mg", "Y", "Ge", "Ge", "Ge", "Ge", "Ge", "Ge", "Ge", "Ge", "Ge", "Ge", "Ge", "Ge", "Ge", "Ge", "Ge", "Ge", "Ge", "Ge", "Ge", "Ge", "Ge", "Ge", "Ge", "Ge", "Ge", "Ge", "Ge", "Ge", "Ge", "Ge", "Ge", "Ge", "Ge", "Ge", "Ge", "Ge", "Ge", "Ge", "Ge", "Ge", "Ge", "Ge", "Ge", "Ge", "Ge", "Ge", "Ge", "Ge", "Ge", "Ge", "Ge", "Ge", "Ge", "Ge", "Ge", "Ge", "Ge", "Ge", "Ge", "Ge", "Ge", "Ge", "Ge", "Ge", "Ge", "Ge", "Ge", "Ge", "Ge", "Ge", "Ge", "Ge", "Ge", "Ge", "Ge", "Ge", "Ge", "Ge", "Ge", "Ge", "Ge", "Ge", "Ge", "Ge", "Ge", "Ge", "Ge", "Ge", "Ge", "Ge", "Ge", "Ge", "Ge", "Ge", "Ge", "Ge", "Ge", "Ge", "Ge", "Ge", "Ge", "Ge", "Ge", "Ge", "Ge", "Ge", "Ge", "Ge", "Ge", "Ge", "Ge", "Ge", "Ge", "Ge", "Ge", "Ge", "Ge", "Ge", "Ge", "Ge", "Y", "Mg", "Ge", "Ge", "Y", "Y", "Y", "Mg", "Y", "Ge", "Ge", "Ge", "Ge", "Ge", "Ge", "Ge", "Ge", "Y", "Y", "Y", "Mg", "Y", "Mg", "Mg", "Mg", "Mg", "Mg", "Mg", "Mg", "Mg", "Mg", "Mg", "Mg", "Mg", "Mg", "Y", "Y", "Y", "Y", "Mg", "Mg", "Mg", "Mg", "Y", "Y", "Y", "Y", "Mg", "Mg", "Mg", "Mg", "Mg", "Mg", "Mg", "Mg"], "cartesian_positions_angstrom": [[-3.499, 2.48, -18.415], [-13.473, 5.713, -18.351], [-3.499, 5.379, -18.403], [-13.413, 2.812, -18.332], [-0.529, 0.972, -17.655], [-18.146, 4.295, -17.664], [-10.46, 1.256, -17.295], [-8.209, 3.875, -17.33], [-5.388, 3.95, -16.9], [-15.905, 1.592, -16.732], [-15.456, 4.435, -16.78], [-6.002, 1.113, -16.593], [-18.647, 2.12, -16.046], [-0.071, 4.182, -15.887], [-2.925, 1.059, -16.012], [-12.937, 1.481, -15.794], [-12.666, 4.317, -15.414], [-9.412, 5.194, -15.294], [-2.892, 3.878, -15.314], [-8.868, 2.166, -14.993], [-17.468, 4.378, -14.492], [-6.623, 4.012, -14.354], [-0.396, 1.08, -14.118], [-17.421, 1.467, -13.978], [-14.708, 0.743, -13.702], [-6.86, 1.133, -13.654], [-4.061, 1.047, -13.61], [-11.32, 1.456, -13.19], [-9.902, 4.042, -13.134], [-12.441, 4.563, -12.3], [-20.08, 4.352, -12.344], [-4.055, 4.232, -12.294], [-2.029, 2.749, -12.257], [-13.993, 2.664, -12.005], [-15.789, 4.362, -12.073], [-17.958, 2.93, -11.972], [-7.862, 4.82, -11.954], [-6.156, 2.815, -11.815], [-10.062, 1.638, -10.312], [-20.048, 5.604, -10.147], [-4.004, 5.615, -10.136], [-1.994, 1.414, -10.141], [-11.972, 5.699, -10.044], [-18.026, 1.382, -10.045], [-15.957, 0.024, -10.019], [-13.959, 1.452, -9.891], [-6.012, 1.38, -9.86], [-8.142, 0.17, -9.815], [-10.069, 2.781, -8.094], [0.002, 4.266, -8.059], [-1.989, 2.803, -8.068], [-3.963, 4.269, -8.05], [-12.008, 4.26, -8.031], [-18.062, 2.836, -8.042], [-16.057, 4.265, -8.024], [-8.069, 4.219, -7.992], [-14.031, 2.889, -7.955], [-5.985, 2.899, -7.966], [-14.047, 1.419, -6.02], [-10.033, 1.419, -6.02], [-6.02, 1.419, -6.02], [-2.007, 1.419, -6.02], [-18.06, 1.419, -6.02], [-12.04, 0.0, -6.02], [-8.027, 0.0, -6.02], [-4.013, 0.0, -6.02], [0.0, 0.0, -6.02], [-16.053, 0.0, -6.02], [-12.04, 4.257, -4.013], [-8.027, 4.257, -4.013], [-4.013, 4.257, -4.013], [0.0, 4.257, -4.013], [-16.053, 4.257, -4.013], [-10.033, 2.838, -4.013], [-6.02, 2.838, -4.013], [-2.007, 2.838, -4.013], [-18.06, 2.838, -4.013], [-14.047, 2.838, -4.013], [-10.033, 1.419, -2.007], [-6.02, 1.419, -2.007], [-2.007, 1.419, -2.007], [-18.06, 1.419, -2.007], [-14.047, 1.419, -2.007], [-8.027, 0.0, -2.007], [-4.013, 0.0, -2.007], [0.0, 0.0, -2.007], [-16.053, 0.0, -2.007], [-12.04, 0.0, -2.007], [-8.027, 4.257, 0.0], [-4.013, 4.257, 0.0], [0.0, 4.257, 0.0], [-16.053, 4.257, 0.0], [-12.04, 4.257, 0.0], [-6.02, 2.838, 0.0], [-2.007, 2.838, 0.0], [-18.06, 2.838, 0.0], [-14.047, 2.838, 0.0], [-10.033, 2.838, 0.0], [-6.02, 1.419, 2.007], [-2.007, 1.419, 2.007], [-18.06, 1.419, 2.007], [-14.047, 1.419, 2.007], [-10.033, 1.419, 2.007], [-4.013, 0.0, 2.007], [0.0, 0.0, 2.007], [-16.053, 0.0, 2.007], [-12.04, 0.0, 2.007], [-8.027, 0.0, 2.007], [-4.013, 4.257, 4.013], [0.0, 4.257, 4.013], [-16.053, 4.257, 4.013], [-12.04, 4.257, 4.013], [-8.027, 4.257, 4.013], [-2.007, 2.838, 4.013], [-18.06, 2.838, 4.013], [-14.047, 2.838, 4.013], [-10.033, 2.838, 4.013], [-6.02, 2.838, 4.013], [-2.007, 1.419, 6.02], [-18.06, 1.419, 6.02], [-14.047, 1.419, 6.02], [-10.033, 1.419, 6.02], [-6.02, 1.419, 6.02], [0.0, 0.0, 6.02], [-16.053, 0.0, 6.02], [-12.04, 0.0, 6.02], [-8.027, 0.0, 6.02], [-4.013, 0.0, 6.02], [-16.004, 4.158, 7.964], [-11.948, 4.249, 7.988], [-13.939, 2.816, 8.0], [-9.977, 2.801, 8.047], [-0.078, 4.277, 8.061], [-2.096, 2.853, 8.05], [-6.066, 2.818, 8.049], [-8.022, 4.312, 8.061], [-4.092, 4.326, 8.085], [-18.102, 2.803, 8.095], [-15.791, 5.687, 9.843], [-13.793, 1.459, 10.019], [-0.31, 0.028, 10.109], [-11.954, 5.451, 10.111], [-10.016, 1.469, 10.154], [-2.118, 1.651, 10.196], [-6.145, 1.516, 10.146], [-18.027, 1.421, 10.206], [-8.022, 5.517, 10.233], [-4.111, -0.016, 10.297], [-18.128, 4.217, 11.077], [-8.063, 3.076, 11.656], [-1.049, 3.902, 11.808], [-15.279, 4.377, 12.011], [-12.482, 3.128, 12.117], [-4.131, 2.947, 11.933], [-15.824, 1.613, 12.254], [-10.662, 0.276, 12.524], [-19.671, 1.492, 12.953], [-13.579, 5.742, 13.232], [-4.372, 0.038, 13.129], [-19.317, 4.374, 13.741], [-6.489, 1.492, 13.76], [-9.433, 3.961, 13.849], [-2.344, 1.5, 13.835], [-11.108, 2.153, 14.574], [-17.204, 1.641, 14.756], [-16.305, 4.509, 14.765], [-2.056, 4.399, 14.74], [-6.435, 4.345, 14.841], [-14.18, 1.884, 15.182], [-12.056, 4.808, 15.461], [-4.387, 1.732, 15.375], [-8.944, 0.731, 15.231], [-19.159, 3.064, 16.082], [-19.135, 0.168, 16.094], [-9.174, 3.606, 16.527], [-6.782, 1.668, 17.129], [-16.612, 1.707, 17.289], [-11.579, 1.915, 17.28], [-1.666, 1.583, 16.832], [-14.046, 0.426, 18.032], [-4.204, 0.188, 17.944], [-14.182, 3.323, 17.914], [-4.177, 3.066, 17.969], [-11.084, 4.658, 19.066], [-1.037, 4.462, 18.645], [-7.28, 4.527, 18.95], [-17.309, 4.548, 18.898], [-9.12, 1.747, 19.015], [-19.25, 1.675, 18.835], [-14.111, 4.647, 20.62], [-4.125, 4.453, 20.554], [-12.261, 1.811, 20.782], [-2.28, 1.596, 20.612], [-15.946, 1.787, 20.635], [-6.019, 1.63, 20.655], [-9.151, 0.367, 21.722], [-19.31, 0.173, 21.331], [-9.247, 3.156, 21.629], [-19.134, 2.977, 21.534], [-6.67, 4.462, 22.278], [-16.61, 4.605, 22.246], [-11.648, 4.652, 22.589], [-1.64, 4.366, 22.386]]}}, {"contact_face": "(0001)", "contact_strains_percent": [-4.3, -6.2], "area_angstrom2": 113.9, "formula": "Ge131Mg52Y33", "electron_barrier_eV": 0.44, "hole_barrier_eV": 0.21, "interface_energy_J_per_m2": -1.04, "depth_of_the_deepest_atom_whose_bonding_differs_from_the_bulks_angstrom": 4.1, "k_mesh": [6, 2, 1], "largest_force_eV_per_angstrom": 0.105, "relaxation_settled": true, "thickest_mixed_layer_angstrom": 6.2, "contact_atoms": 85, "contact_atoms_over_3.6_angstrom_from_the_semiconductors": 35, "structure_from_the_learned_potential": {"lattice_angstrom": [[0.0, 5.676, 0.0], [-20.067, 0.0, 0.0], [-2.379, 2.156, 43.938]], "species": ["Mg", "Mg", "Mg", "Mg", "Mg", "Mg", "Mg", "Mg", "Mg", "Mg", "Mg", "Mg", "Mg", "Y", "Y", "Ge", "Ge", "Y", "Ge", "Ge", "Ge", "Mg", "Mg", "Y", "Ge", "Y", "Ge", "Ge", "Mg", "Y", "Y", "Ge", "Ge", "Y", "Ge", "Ge", "Ge", "Y", "Ge", "Ge", "Y", "Ge", "Ge", "Ge", "Ge", "Ge", "Ge", "Ge", "Ge", "Ge", "Ge", "Ge", "Ge", "Ge", "Ge", "Ge", "Ge", "Ge", "Ge", "Ge", "Ge", "Ge", "Ge", "Ge", "Ge", "Ge", "Ge", "Ge", "Ge", "Ge", "Ge", "Ge", "Ge", "Ge", "Ge", "Ge", "Ge", "Ge", "Ge", "Ge", "Ge", "Ge", "Ge", "Ge", "Ge", "Ge", "Ge", "Ge", "Ge", "Ge", "Ge", "Ge", "Ge", "Ge", "Ge", "Ge", "Ge", "Ge", "Ge", "Ge", "Ge", "Ge", "Ge", "Ge", "Ge", "Ge", "Ge", "Ge", "Ge", "Ge", "Ge", "Ge", "Ge", "Ge", "Ge", "Ge", "Ge", "Ge", "Ge", "Ge", "Ge", "Ge", "Ge", "Ge", "Ge", "Ge", "Ge", "Ge", "Ge", "Ge", "Ge", "Ge", "Ge", "Ge", "Ge", "Ge", "Ge", "Ge", "Ge", "Ge", "Ge", "Ge", "Ge", "Ge", "Ge", "Ge", "Y", "Mg", "Ge", "Ge", "Ge", "Ge", "Y", "Mg", "Ge", "Y", "Y", "Ge", "Y", "Ge", "Ge", "Mg", "Ge", "Mg", "Y", "Y", "Mg", "Mg", "Mg", "Mg", "Mg", "Mg", "Mg", "Mg", "Mg", "Mg", "Mg", "Mg", "Ge", "Ge", "Y", "Y", "Y", "Y", "Mg", "Mg", "Mg", "Mg", "Y", "Y", "Y", "Y", "Mg", "Mg", "Mg", "Mg", "Mg", "Mg", "Mg", "Mg", "Mg", "Mg", "Mg", "Mg", "Y", "Y", "Y", "Y", "Mg", "Mg", "Mg", "Mg", "Y", "Y", "Y", "Y"], "cartesian_positions_angstrom": [[-8.688, 2.135, -17.472], [-11.215, 0.747, -17.287], [-1.13, 0.806, -17.15], [-18.588, 2.183, -17.15], [-13.761, 2.206, -17.134], [-8.719, 4.963, -17.281], [-6.203, 3.657, -17.302], [-3.656, 2.19, -17.253], [-3.649, 5.034, -17.219], [-13.715, 5.049, -16.992], [-18.718, 4.98, -17.046], [-16.205, 3.727, -16.032], [-16.244, 0.866, -15.609], [-6.132, 0.935, -15.548], [-11.181, 3.54, -15.252], [-8.057, 3.256, -15.129], [-2.616, 0.715, -14.956], [-1.829, 3.557, -14.719], [-18.875, 3.434, -14.66], [-12.151, 0.776, -14.705], [-14.255, 2.389, -14.229], [-9.267, 0.572, -14.322], [-5.176, 3.713, -14.071], [-19.773, 0.684, -13.795], [-17.188, 5.133, -13.524], [-14.289, 5.171, -13.031], [-6.751, 5.619, -12.978], [-11.19, 4.938, -12.608], [-17.032, 2.314, -12.889], [-3.878, 0.86, -12.423], [-8.602, 3.325, -12.308], [-0.508, 3.964, -11.988], [-3.148, 3.672, -11.97], [-12.072, 2.236, -12.01], [-6.624, 1.417, -10.946], [-18.736, 2.139, -10.678], [-14.831, 2.784, -11.531], [-5.738, 4.176, -10.508], [-0.383, 0.228, -10.277], [-14.449, 0.858, -10.008], [-17.24, 5.12, -10.611], [-8.365, 5.38, -10.173], [-12.072, 5.519, -10.211], [-10.024, 1.482, -10.128], [-2.35, 1.901, -10.14], [-4.592, 0.957, -9.411], [-18.091, 2.831, -8.218], [-14.124, 2.676, -8.134], [-20.003, 4.46, -8.149], [-7.981, 4.218, -8.008], [-9.992, 2.775, -8.046], [-16.005, 4.31, -8.149], [-12.058, 4.147, -8.088], [-3.977, 4.405, -8.034], [-1.94, 3.018, -8.001], [-5.84, 2.753, -7.984], [-14.047, 1.419, -6.02], [-10.033, 1.419, -6.02], [-6.02, 1.419, -6.02], [-2.007, 1.419, -6.02], [-18.06, 1.419, -6.02], [-12.04, 0.0, -6.02], [-8.027, 0.0, -6.02], [-4.013, 0.0, -6.02], [0.0, 0.0, -6.02], [-16.053, 0.0, -6.02], [-12.04, 4.257, -4.013], [-8.027, 4.257, -4.013], [-4.013, 4.257, -4.013], [0.0, 4.257, -4.013], [-16.053, 4.257, -4.013], [-10.033, 2.838, -4.013], [-6.02, 2.838, -4.013], [-2.007, 2.838, -4.013], [-18.06, 2.838, -4.013], [-14.047, 2.838, -4.013], [-10.033, 1.419, -2.007], [-6.02, 1.419, -2.007], [-2.007, 1.419, -2.007], [-18.06, 1.419, -2.007], [-14.047, 1.419, -2.007], [-8.027, 0.0, -2.007], [-4.013, 0.0, -2.007], [0.0, 0.0, -2.007], [-16.053, 0.0, -2.007], [-12.04, 0.0, -2.007], [-8.027, 4.257, 0.0], [-4.013, 4.257, 0.0], [0.0, 4.257, 0.0], [-16.053, 4.257, 0.0], [-12.04, 4.257, 0.0], [-6.02, 2.838, 0.0], [-2.007, 2.838, 0.0], [-18.06, 2.838, 0.0], [-14.047, 2.838, 0.0], [-10.033, 2.838, 0.0], [-6.02, 1.419, 2.007], [-2.007, 1.419, 2.007], [-18.06, 1.419, 2.007], [-14.047, 1.419, 2.007], [-10.033, 1.419, 2.007], [-4.013, 0.0, 2.007], [0.0, 0.0, 2.007], [-16.053, 0.0, 2.007], [-12.04, 0.0, 2.007], [-8.027, 0.0, 2.007], [-4.013, 4.257, 4.013], [0.0, 4.257, 4.013], [-16.053, 4.257, 4.013], [-12.04, 4.257, 4.013], [-8.027, 4.257, 4.013], [-2.007, 2.838, 4.013], [-18.06, 2.838, 4.013], [-14.047, 2.838, 4.013], [-10.033, 2.838, 4.013], [-6.02, 2.838, 4.013], [-2.007, 1.419, 6.02], [-18.06, 1.419, 6.02], [-14.047, 1.419, 6.02], [-10.033, 1.419, 6.02], [-6.02, 1.419, 6.02], [0.0, 0.0, 6.02], [-16.053, 0.0, 6.02], [-12.04, 0.0, 6.02], [-8.027, 0.0, 6.02], [-4.013, 0.0, 6.02], [-16.094, 4.232, 7.96], [-1.936, 2.862, 7.992], [-20.039, 4.344, 8.088], [-18.084, 2.845, 8.022], [-14.076, 2.834, 8.05], [-12.069, 4.25, 8.061], [-8.028, 4.23, 8.087], [-10.077, 2.826, 8.046], [-3.97, 4.22, 7.984], [-5.996, 2.744, 8.124], [-16.202, 5.556, 9.989], [-14.168, 1.293, 9.997], [-8.1, 0.088, 10.08], [-10.164, 1.491, 10.115], [-18.008, 1.609, 10.156], [-12.217, 5.5, 10.189], [0.027, 5.87, 10.118], [-3.698, -0.02, 9.949], [-5.885, 1.33, 10.246], [-1.96, 1.736, 10.163], [-5.718, 4.032, 11.173], [-15.86, 3.254, 11.392], [-8.264, 4.573, 12.25], [-10.134, 2.953, 12.159], [-13.523, 4.522, 12.338], [-13.764, 1.816, 12.464], [-3.906, 1.288, 12.594], [-18.843, 2.583, 12.676], [-5.837, 2.578, 14.341], [-1.724, 4.112, 12.01], [-16.432, 0.335, 12.886], [-19.297, 5.392, 12.599], [-10.812, 0.156, 12.859], [-1.103, 1.338, 13.537], [-4.116, 4.169, 13.556], [-6.55, -0.127, 14.094], [-16.553, 3.191, 14.168], [-12.029, 3.036, 14.108], [-8.617, 2.902, 14.672], [-13.741, 0.176, 14.905], [-19.077, 4.422, 15.162], [-2.65, -0.158, 15.305], [-16.47, 1.641, 16.426], [-3.413, 2.726, 16.284], [-0.57, 1.672, 16.259], [-6.0, 4.136, 16.72], [-16.307, 4.507, 16.64], [-11.138, 4.394, 16.589], [-8.574, 0.03, 16.588], [-11.132, 1.501, 16.55], [-5.93, 1.326, 16.761], [-13.787, 2.968, 16.743], [-0.981, 4.38, 17.174], [-18.698, 0.247, 17.427], [-3.461, -0.067, 18.488], [-18.678, 3.02, 18.533], [-13.689, 0.116, 18.48], [-8.638, 2.851, 18.482], [-1.904, 2.762, 19.165], [-16.904, 0.125, 19.349], [-11.975, 2.923, 19.142], [-6.91, -0.015, 19.176], [-0.221, 0.039, 19.908], [-15.319, 2.947, 19.814], [-10.279, 0.055, 19.742], [-5.206, 2.824, 19.775], [-2.738, 4.301, 21.698], [-17.817, 1.514, 21.831], [-12.814, 4.357, 21.649], [-7.759, 1.484, 21.637], [-2.732, 1.411, 21.725], [-17.818, 4.294, 21.791], [-12.822, 1.467, 21.635], [-7.758, 4.259, 21.65], [-5.19, 0.02, 21.652], [-0.198, 2.882, 21.744], [-15.27, 0.078, 21.783], [-10.243, 2.89, 21.608], [-0.236, 0.035, 23.646], [-15.323, 2.907, 23.654], [-10.27, 0.054, 23.475], [-5.195, 2.887, 23.559], [-1.86, 2.886, 24.28], [-17.01, 0.046, 24.344], [-11.96, 2.874, 24.098], [-6.88, 0.06, 24.132], [-3.546, 0.065, 24.859], [-18.595, 2.827, 25.05], [-13.676, 0.065, 24.879], [-8.552, 2.894, 24.769]]}, "structure_relaxed_in_r2scan": {"lattice_angstrom": [[0.0, 5.676, 0.0], [-20.067, 0.0, 0.0], [-2.38, 2.154, 44.027]], "species": ["Mg", "Mg", "Mg", "Mg", "Mg", "Mg", "Mg", "Mg", "Mg", "Mg", "Mg", "Mg", "Mg", "Y", "Y", "Ge", "Ge", "Y", "Ge", "Ge", "Ge", "Mg", "Mg", "Y", "Ge", "Y", "Ge", "Ge", "Mg", "Y", "Y", "Ge", "Ge", "Y", "Ge", "Ge", "Ge", "Y", "Ge", "Ge", "Y", "Ge", "Ge", "Ge", "Ge", "Ge", "Ge", "Ge", "Ge", "Ge", "Ge", "Ge", "Ge", "Ge", "Ge", "Ge", "Ge", "Ge", "Ge", "Ge", "Ge", "Ge", "Ge", "Ge", "Ge", "Ge", "Ge", "Ge", "Ge", "Ge", "Ge", "Ge", "Ge", "Ge", "Ge", "Ge", "Ge", "Ge", "Ge", "Ge", "Ge", "Ge", "Ge", "Ge", "Ge", "Ge", "Ge", "Ge", "Ge", "Ge", "Ge", "Ge", "Ge", "Ge", "Ge", "Ge", "Ge", "Ge", "Ge", "Ge", "Ge", "Ge", "Ge", "Ge", "Ge", "Ge", "Ge", "Ge", "Ge", "Ge", "Ge", "Ge", "Ge", "Ge", "Ge", "Ge", "Ge", "Ge", "Ge", "Ge", "Ge", "Ge", "Ge", "Ge", "Ge", "Ge", "Ge", "Ge", "Ge", "Ge", "Ge", "Ge", "Ge", "Ge", "Ge", "Ge", "Ge", "Ge", "Ge", "Ge", "Ge", "Ge", "Ge", "Ge", "Ge", "Ge", "Y", "Mg", "Ge", "Ge", "Ge", "Ge", "Y", "Mg", "Ge", "Y", "Y", "Ge", "Y", "Ge", "Ge", "Mg", "Ge", "Mg", "Y", "Y", "Mg", "Mg", "Mg", "Mg", "Mg", "Mg", "Mg", "Mg", "Mg", "Mg", "Mg", "Mg", "Ge", "Ge", "Y", "Y", "Y", "Y", "Mg", "Mg", "Mg", "Mg", "Y", "Y", "Y", "Y", "Mg", "Mg", "Mg", "Mg", "Mg", "Mg", "Mg", "Mg", "Mg", "Mg", "Mg", "Mg", "Y", "Y", "Y", "Y", "Mg", "Mg", "Mg", "Mg", "Y", "Y", "Y", "Y"], "cartesian_positions_angstrom": [[-8.684, 2.148, -17.419], [-11.201, 0.755, -17.214], [-1.076, 0.866, -17.033], [-18.502, 2.243, -17.187], [-13.776, 2.209, -17.043], [-8.706, 4.969, -17.222], [-6.198, 3.682, -17.284], [-3.614, 2.213, -17.19], [-3.619, 5.059, -17.162], [-13.704, 5.054, -16.942], [-18.719, 5.034, -16.917], [-16.206, 3.798, -15.921], [-16.233, 0.962, -15.543], [-6.138, 0.954, -15.517], [-11.137, 3.629, -15.219], [-8.019, 3.268, -15.117], [-2.622, 0.758, -14.891], [-1.721, 3.596, -14.669], [-18.747, 3.401, -14.667], [-12.101, 0.907, -14.627], [-14.268, 2.528, -14.099], [-9.232, 0.598, -14.33], [-5.129, 3.716, -14.095], [-19.741, 0.732, -13.503], [-17.158, 5.182, -13.491], [-14.269, 5.318, -12.959], [-6.769, 5.534, -12.987], [-11.156, 5.073, -12.595], [-16.905, 2.357, -12.815], [-3.948, 0.908, -12.418], [-8.604, 3.276, -12.348], [-0.523, 3.908, -11.875], [-3.16, 3.705, -11.888], [-12.146, 2.387, -11.912], [-6.656, 1.362, -10.982], [-18.842, 2.19, -10.719], [-14.84, 3.176, -11.185], [-5.794, 4.185, -10.494], [-0.428, 0.213, -10.212], [-14.551, 0.963, -10.052], [-17.186, 4.999, -10.578], [-8.469, 5.376, -10.227], [-12.131, 5.613, -10.2], [-10.062, 1.544, -10.11], [-2.43, 1.905, -10.106], [-4.685, 0.983, -9.373], [-18.102, 2.823, -8.203], [-14.119, 2.679, -8.114], [-20.017, 4.428, -8.124], [-8.008, 4.258, -8.04], [-10.002, 2.807, -8.026], [-15.989, 4.289, -8.129], [-12.071, 4.178, -8.097], [-4.006, 4.426, -8.044], [-1.976, 3.022, -7.98], [-5.86, 2.781, -7.964], [-14.047, 1.419, -6.02], [-10.033, 1.419, -6.02], [-6.02, 1.419, -6.02], [-2.007, 1.419, -6.02], [-18.06, 1.419, -6.02], [-12.04, 0.0, -6.02], [-8.027, 0.0, -6.02], [-4.013, 0.0, -6.02], [0.0, 0.0, -6.02], [-16.053, 0.0, -6.02], [-12.04, 4.257, -4.013], [-8.027, 4.257, -4.013], [-4.013, 4.257, -4.013], [0.0, 4.257, -4.013], [-16.053, 4.257, -4.013], [-10.033, 2.838, -4.013], [-6.02, 2.838, -4.013], [-2.007, 2.838, -4.013], [-18.06, 2.838, -4.013], [-14.047, 2.838, -4.013], [-10.033, 1.419, -2.007], [-6.02, 1.419, -2.007], [-2.007, 1.419, -2.007], [-18.06, 1.419, -2.007], [-14.047, 1.419, -2.007], [-8.027, 0.0, -2.007], [-4.013, 0.0, -2.007], [0.0, 0.0, -2.007], [-16.053, 0.0, -2.007], [-12.04, 0.0, -2.007], [-8.027, 4.257, 0.0], [-4.013, 4.257, 0.0], [0.0, 4.257, 0.0], [-16.053, 4.257, 0.0], [-12.04, 4.257, 0.0], [-6.02, 2.838, 0.0], [-2.007, 2.838, 0.0], [-18.06, 2.838, 0.0], [-14.047, 2.838, 0.0], [-10.033, 2.838, 0.0], [-6.02, 1.419, 2.007], [-2.007, 1.419, 2.007], [-18.06, 1.419, 2.007], [-14.047, 1.419, 2.007], [-10.033, 1.419, 2.007], [-4.013, 0.0, 2.007], [0.0, 0.0, 2.007], [-16.053, 0.0, 2.007], [-12.04, 0.0, 2.007], [-8.027, 0.0, 2.007], [-4.013, 4.257, 4.013], [0.0, 4.257, 4.013], [-16.053, 4.257, 4.013], [-12.04, 4.257, 4.013], [-8.027, 4.257, 4.013], [-2.007, 2.838, 4.013], [-18.06, 2.838, 4.013], [-14.047, 2.838, 4.013], [-10.033, 2.838, 4.013], [-6.02, 2.838, 4.013], [-2.007, 1.419, 6.02], [-18.06, 1.419, 6.02], [-14.047, 1.419, 6.02], [-10.033, 1.419, 6.02], [-6.02, 1.419, 6.02], [0.0, 0.0, 6.02], [-16.053, 0.0, 6.02], [-12.04, 0.0, 6.02], [-8.027, 0.0, 6.02], [-4.013, 0.0, 6.02], [-16.088, 4.256, 7.976], [-1.933, 2.86, 7.977], [-20.026, 4.329, 8.069], [-18.058, 2.838, 8.033], [-14.079, 2.852, 8.031], [-12.056, 4.244, 8.037], [-8.03, 4.247, 8.103], [-10.068, 2.832, 8.025], [-3.965, 4.204, 7.961], [-5.996, 2.762, 8.086], [-16.205, 5.577, 10.012], [-14.156, 1.308, 9.964], [-8.092, 0.111, 10.098], [-10.142, 1.533, 10.109], [-18.036, 1.593, 10.167], [-12.218, 5.514, 10.136], [-0.018, 5.844, 10.077], [-3.728, -0.073, 9.933], [-5.859, 1.324, 10.155], [-2.014, 1.703, 10.117], [-5.782, 3.994, 11.16], [-15.855, 3.318, 11.482], [-8.225, 4.742, 12.36], [-10.068, 3.044, 12.101], [-13.516, 4.596, 12.295], [-13.772, 1.794, 12.436], [-3.877, 1.266, 12.51], [-18.894, 2.546, 12.703], [-5.712, 2.509, 14.448], [-1.71, 4.038, 12.019], [-16.46, 0.393, 12.944], [-19.315, 5.34, 12.518], [-10.831, 0.198, 12.809], [-1.077, 1.233, 13.559], [-4.101, 4.097, 13.513], [-6.384, -0.193, 14.156], [-16.712, 3.286, 14.215], [-12.01, 3.058, 14.022], [-8.537, 2.806, 14.602], [-13.73, 0.181, 14.88], [-19.164, 4.47, 15.113], [-2.856, -0.108, 15.357], [-16.474, 1.643, 16.406], [-3.429, 2.757, 16.364], [-0.632, 1.619, 16.29], [-6.019, 4.075, 16.753], [-16.336, 4.538, 16.61], [-11.121, 4.366, 16.565], [-8.534, -0.02, 16.555], [-11.106, 1.482, 16.489], [-5.88, 1.267, 16.799], [-13.81, 2.965, 16.757], [-1.014, 4.347, 17.108], [-18.711, 0.254, 17.384], [-3.473, -0.06, 18.544], [-18.715, 3.046, 18.493], [-13.725, 0.107, 18.478], [-8.667, 2.818, 18.495], [-1.909, 2.774, 19.156], [-16.935, 0.141, 19.334], [-12.008, 2.906, 19.14], [-6.918, -0.041, 19.199], [-0.234, 0.05, 19.87], [-15.394, 2.942, 19.893], [-10.304, 0.04, 19.806], [-5.23, 2.813, 19.847], [-2.755, 4.298, 21.745], [-17.843, 1.501, 21.907], [-12.865, 4.334, 21.715], [-7.802, 1.458, 21.691], [-2.762, 1.42, 21.783], [-17.847, 4.296, 21.848], [-12.862, 1.455, 21.702], [-7.793, 4.25, 21.734], [-5.221, 0.003, 21.725], [-0.224, 2.874, 21.737], [-15.308, 0.07, 21.845], [-10.281, 2.874, 21.65], [-0.28, 0.044, 23.664], [-15.342, 2.888, 23.731], [-10.297, 0.039, 23.529], [-5.188, 2.882, 23.634], [-1.853, 2.889, 24.395], [-17.042, 0.013, 24.468], [-11.981, 2.87, 24.222], [-6.877, 0.061, 24.257], [-3.545, 0.09, 25.002], [-18.59, 2.8, 25.159], [-13.665, 0.059, 25.019], [-8.555, 2.913, 24.916]]}}], "notes_on_the_results": {"notes": ["in all of its cells the two crystals have mixed, so the interface isn't abrupt: the barrier there is that of the mixed layer found, and not of the contact's own crystal and face, and the interface energy includes the heat of that reaction, as far as this thin cell and short search let it go", "the search could add or remove atoms at the chemical potentials given, as if from a reservoir, and the interface energy includes what that gained; had the two crystals been their only source, with pure elements left over, the same cells would give −1.07 J/m², or less if those elements reacted in turn"]}, "run_times": ["structure search with the learned potential PET-MAD, 2 runs (203 to 216 atoms): 1,155 to 1,267 s each on 16 vCPUs (AMD EPYC).", "r²SCAN relaxation in our DFT code, 2 runs (203 to 216 atoms): 142 to 1,321 s each on 60 vCPUs (AMD EPYC, Intel Xeon).", "r²SCAN single point in our DFT code (203 atoms): 656 s on 60 vCPUs (AMD EPYC).", "r²SCAN single point in our DFT code (216 atoms): 476 s on 60 vCPUs (Intel Xeon)."]}